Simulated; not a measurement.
{"formula": "LiBiF4", "space_group": "I4_1/a", "property": "refractive index and optical absorption", "method": {"name": "r²SCAN with spin–orbit coupling, by independent particles, with the shift that would give HSE06's gap without the coupling, and without excitons, local fields or phonons", "program": "dft", "known_error": "In our tests it missed 15 measured gaps of compounds of Tl, Pb or Bi by 0.4 eV on average, mostly too low, and eight refractive indices were 4% too high."}, "notes": ["Each transition is smeared by 0.1 eV, which limits how well an onset is placed.", "The remaining notes are on the crystal's structure and ground state.", "Without spin–orbit coupling, the gap in r²SCAN of a compound of Pb, Bi or Po can be far wider than the real one, as it is in PbTe and Bi₂Te₃.", "With spin–orbit coupling a gap in r²SCAN is usually too narrow, so it needn't be nearer the real one than the gap without."], "caution": "The crystal's structure or ground state is in some doubt; see the notes after the results.", "structure": {"origin_choice": 2, "cell": {"a": 5.264, "c": 11.239}, "sites": [["Li", "4a", 0, 0.25, 0.125], ["Bi", "4b", 0, 0.25, 0.625], ["F", "16f", 0.158, 0.0243, 0.795]], "relaxed_in": "r²SCAN", "starting_structure": "a measured one from the Crystallography Open Database"}, "values": {"refractive_index_at_long_wavelengths": 1.72, "electronic_permittivity": 2.95, "refractive_index_at_589_nm": 1.75, "refractive_index_at_589_nm_by_polarisation": {"across c": 1.74, "along c": 1.76}, "birefringence_at_long_wavelengths": 0.025, "birefringence_at_589_nm": 0.025, "abbe_number": 35, "onset_of_direct_absorption_at_1_per_μm_eV": 5.62, "onset_above_band_gap_eV": 0.2, "onset_of_direct_absorption_at_10_per_μm_eV": 5.96, "direct_absorption_at_589_nm_per_μm": 0, "efficiency_of_an_ideal_solar_cell_0.5_μm_thick_by_direct_absorption_percent": 0.0}, "ground_state": {"method": "r²SCAN", "program": "dft", "energy_above_hull_meV_per_atom": 0, "magnetic_order": "none"}, "notes_on_the_results": {"notes": ["Every transition is moved up by 0.90 eV, which without the coupling would make the least direct gap 6.53 eV, as in HSE06. The coupling narrows r²SCAN's least direct gap by 0.92 eV, to 4.71 eV, which the shift makes 5.62 eV. It narrows r²SCAN's band gap by 0.86 eV, and the same change turns the 6.27 eV in HSE06 into 5.41 eV.", "The polarisations' onsets lie close together: their spread, from where one reaches 1 per μm to where all do, is 0.01 eV.", "Up to 13 eV, the mean ε₂, smoothed, has peaks of 6.9 at 6.2 eV, 6.4 at 8.5 eV and 3.0 at 10.1 eV.", "Without the coupling, by the same functional and shift, absorption would reach 1 per μm at 6.53 eV, which is 0.26 eV above its band gap of 6.27 eV; the index at 589 nm would be 1.71; the Abbe number would be 44.5; a film's efficiency would be 0.0%.", "The remaining notes are on the crystal's structure and ground state.", "Learned potentials relaxed some other structures of this formula and put them higher, and DFT didn't calculate them, so one may still be lower."]}, "run_times": {"this_property": ["r²SCAN single point (12 atoms, 75 k-points): 6 s on 4 vCPUs (AMD EPYC).", "HSE06 single point with band energies (12 atoms, 32 k-points, bands at 3 k-points): 15 s on 16 vCPUs (AMD EPYC).", "r²SCAN+SOC single point with band energies (12 atoms, 75 k-points, with a search for the band edges over many further k-points): 11 s on 16 vCPUs (AMD EPYC).", "r²SCAN+SOC single point with independent-particle optics (12 atoms, 5×5×5 k-mesh, 20×20×20 k-mesh for the optics, 76 empty bands): 16 min on 32 vCPUs (AMD EPYC).", "r²SCAN single point with independent-particle optics (12 atoms, 5×5×5 k-mesh, 20×20×20 k-mesh for the optics, 38 empty bands): 2.3 min on 16 vCPUs (AMD EPYC).", "r²SCAN single point with independent-particle optics (12 atoms, 128 k-points, 38 empty bands): 98 s on 4 vCPUs (AMD EPYC).", "Together these used 9.5 vCPU-hours."]}}